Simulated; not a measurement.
{"fragment": "Mo(CO)6", "formula": "MoC6O6", "covered_by": "O*, 8 in the cell, or 4.6 a nm²", "face": "Mo(110)", "about": "Part of a network of reactions for the thermal atomic layer deposition of Mo on itself. The slab was cut from the crystal at rev-vdW-DF2's lattice (a = 3.149 Å), and is 6.7 Å thick, with its lowest 50% of atoms held. In rev-vdW-DF2's tests of this slab with Cl, CO and an adatom, a finer k-mesh than the energies' moved an energy of adsorption by up to 0.03 eV (1.5%), a wider cell (where the site was the same) by 0.02 eV (0.8%), and more held layers by 0.02 eV (0.9%), where the percentages are of those energies' mean size. ", "method": "Plane-wave PAW DFT in our DFT code. rev-vdW-DF2 made the structures and vibrations, from starts that learned potentials proposed, and r²SCAN+rVV10, optB88-vdW and RPBE are single points on those structures. optB88-vdW is close kin to rev-vdW-DF2, so their agreement shows little. RPBE has no dispersion, so it binds large fragments too weakly, to the slab and to each other. A star marks what is adsorbed. Energies are electronic, with no zero-point energy unless they say so. PET-MAD ran with D3 dispersion. The slab is Mo100, with its lowest 50 atoms held, in a cell of 1.75 nm² by 25 Å, with a dipole correction. Its k-mesh is 2×2 shifted for structures and 3×3 for energies, which are extrapolated from a Gaussian smearing of 0.2 eV. Each energy had a search for lower electronic states. rev-vdW-DF2's also tested for a magnet, and the other methods have spin only where it found one. In a bond or a structure the slab's atoms are marked (s) and the layer's (l), and z is from the slab's highest atom under the layer alone. Atoms count as bonded within 1.22 times the sum of their covalent radii plus 0.1 Å, and hollows of different stacking aren't told apart. Wavenumbers are with the slab held still, so by the reduced mass the stretch of a bond to one of its atoms is too low, by up to about half where that atom is much the lighter. The layer is held still too, so the stretch of a heavy atom's bond to one of its light atoms can be several times too low. The layer's copies are spectators, and whatever the equation names is added to them. Every structure has that same count, which stay whole on the slab but are arranged anew, and its energy is taken against the layer alone, as its own search arranged it, which needn't be the lowest way. What is added can squeeze the spectators into the rest of a small cell, which can cost more than on a wide face at this coverage. Only a metal atom that is added, bare or in a complex, may bond to spectators, and not if one of its ligands is their like. Any other bond to one counts as another species, and so as another step. Whether such a layer would form, or last at a process's temperature, isn't tested here.", "the_layer_alone_in_rev-vdW-DF2": {"copies_by_their_bonds": {"O to 3 Mo": 8}}, "known_errors": ["Against 9 binding energies of H, O and small molecules on Ru, Rh and Ir, derived from measurements, the mean absolute error was 0.33 eV (29% of the mean size) in rev-vdW-DF2, 0.49 (43%) in r²SCAN+rVV10, 0.33 (29%) in optB88-vdW and 0.29 (25%) in RPBE. In rev-vdW-DF2, all of them were too strong. RPBE's error is mostly that of NH₃ and two alkanes, which it binds too weakly or not at all. In rev-vdW-DF2, 7 differences between them of over 0.2 eV (0.61 on average) were 25% off, and 100% had the right sign. So rev-vdW-DF2 missed our pass mark (0.2 eV and 25%, with differences under 50% off and 85% right in sign). Trends between faces are barely tested. No measured case had a halogen, a precursor or a large ligand, or was on Mo or a compound.", "In all 26 whole reactions that were checked against tabulated enthalpies (of metal halides, carbonyls and RuO₄), all four methods put the way from the gaseous precursor to the film too far uphill, by a mean 1.6 to 1.9 eV a molecule (47% to 57% of the mean size). Their spread doesn't show this error, and how it's shared among the steps is unknown.", "That check is of clean faces. Among spectators only two values were checked, water's binding among O on Ru and CO's barrier to burning among O on Rh (with 0.44 of a layer, against the measured 0.5), and the mean absolute error was 0.18 eV (20% of the mean size) in rev-vdW-DF2, 0.33 (37%) in r²SCAN+rVV10, 0.18 (21%) in optB88-vdW and 0.27 (30%) in RPBE. These are too few for a pass.", "A lower arrangement may exist. A fragment that is no step's reactant has seldom had such a start.", "Of 161 random states and tops on covered faces, a search twice as long from another seed found one lower by over 0.1 eV for 29 (18%), by 1.12 eV at most, and only a higher one for 25. It found one for 1 of the 2 that had none.", "In 14 random cases with no spin in the narrower cells, VASP's r²SCAN+rVV10 gave the saddles' heights over their two ends within 0.008 eV of this program's on average (1.0% of their mean size), and 0.04 eV at worst."], "search": "The learned potential PET-MAD relaxed 56 starts, and then 32 changes to the lowest. The starts brought the free molecule down onto the layer or into a hole in it, or took its poses from the clean face, so a lower form may lie behind a barrier. Some were set aside, as it broke up (2 starts). Another learned potential relaxed the lowest again. DFT relaxed 3 of the proposed structures.", "reaction": "Mo(CO)6(g) → Mo(CO)6*", "its_energy_eV": {"covered": {"rev-vdW-DF2": -4.2, "r²SCAN+rVV10": -4.76, "optB88-vdW": -3.93, "RPBE": -1.65, "range": "3.11 eV, 86% of their mean size (0.83 eV without RPBE)", "signs": "agree"}, "clean": {"rev-vdW-DF2": -4.69, "r²SCAN+rVV10": -5.26, "optB88-vdW": -4.4, "RPBE": -2.05}}, "rise_from_the_clean_face_eV": {"rev-vdW-DF2": 0.49, "r²SCAN+rVV10": 0.5, "optB88-vdW": 0.47, "RPBE": 0.4, "range": "0.10 eV, 22% of their mean size (0.03 eV without RPBE)", "signs": "agree"}, "entrance": "PET-MAD pressed the molecule through the layer onto the slab and lifted it off in several ways, and DFT relaxed only the highest point of the lowest one or two, with the height of its centre held and springs that keep its bonds from stretching far, which can raise it. A point whose layer then moved by over 0.8 Å is passed over, so the easiest way in may be lower. It lay 3.6 Å from the slab, and at -0.31 eV against the free molecule in rev-vdW-DF2. So no clear barrier over the gas was seen, but the potential may hide one further in.", "in_rev-vdW-DF2": {"bonded": "Mo to 3 Mo; C to 2 Mo; O to 1 Mo (×2); C to 4 Mo; O to 2 Mo; C to 3 Mo", "bonded_on_the_clean_face": "Mo to 4 Mo; C to 3 Mo (×3); O to 1 Mo; O to 2 Mo; O to 3 Mo", "bonds_to_the_slab_Å": {"Mo1–Mo(s)": [2.86, 2.9, 3.05], "C4–Mo(s)": [2.16, 2.23], "O5–Mo(s)": [2.15], "C6–Mo(s)": [2.13, 2.23, 2.37, 2.65], "O7–Mo(s)": [2.14, 2.23], "C8–Mo(s)": [2.22, 2.23, 2.45], "O9–Mo(s)": [2.09]}, "own_bonds_Å": {"Mo1–C2": 2.06, "C2–O3": 1.15, "Mo1–C4": 2.16, "C4–O5": 1.27, "Mo1–C6": 2.16, "C6–O7": 1.36, "Mo1–C8": 2.14, "C8–O9": 1.29, "Mo1–C10": 2.06, "C10–O11": 1.15, "Mo1–C12": 2.06, "C12–O13": 1.15}, "bader_charge_e": -2.67, "bader_charges_e": {"Mo1": 1.3, "C2": 0.91, "O3": -1.08, "C4": 0.07, "O5": -1.09, "C6": -0.27, "O7": -1.06, "C8": -0.01, "O9": -1.07, "C10": 0.91, "O11": -1.09, "C12": 0.91, "O13": -1.09}, "work_function_eV": {"the_layer_alone": 5.01, "with_it": 5.21}, "wavenumbers_cm-1": "34 43 48 60 65 70 101 112 134 139 162 244 263 286 296 307 325 363 376 378 385 388 391 397 420 438 450 462 470 512 527 537 555 1056 1253 1338 2004 2010 2040", "to_the_nearest_spectators_Å": ["O9–O(l) 3.05", "O7–O(l) 3.13", "O5–O(l) 3.45"], "structure_Å": "Mo1 0.00 0.00 2.42; C2 0.81 1.47 3.63; O3 1.30 2.27 4.28; C4 -1.37 1.47 1.63; O5 -2.47 1.96 2.02; C6 1.77 0.50 1.29; O7 3.08 0.61 1.63; C8 -0.57 -1.86 1.54; O9 -0.76 -3.05 2.00; C10 -1.61 -0.33 3.66; O11 -2.52 -0.51 4.33; C12 1.10 -1.34 3.53; O13 1.70 -2.11 4.14; Mo(s) 1.03 -0.95 -0.08; Mo(s) 0.13 1.72 0.09; Mo(s) -1.71 -0.74 0.00; Mo(s) -2.70 1.86 -0.12; Mo(s) 3.71 -0.74 -0.01; Mo(s) 2.87 1.84 -0.10; Mo(s) -0.89 -3.39 -0.06; O(l) 1.43 -4.97 1.10; O(l) 5.07 -1.75 1.16; O(l) -2.08 5.27 1.09"}, "run_times": ["a search for a fragment's layers with the learned potential PET-MAD (137 atoms): 3,365 s on 16 vCPUs (AMD EPYC).", "anneals by molecular dynamics, and relaxations with a learned potential, and not DFT (108 atoms): 168 s on one shared H100.", "relaxations with a learned potential, and not DFT, 2 runs (108 to 121 atoms): 2 s each on one shared H100.", "rev-vdW-DF2 relaxation of a slab in our DFT code, 7 runs (108 to 121 atoms): 84 to 588 s each on 16 vCPUs (AMD EPYC).", "rev-vdW-DF2 single point on a slab in our DFT code, with a search for lower electronic states, 5 runs (108 to 121 atoms): 52 to 656 s each on 16 vCPUs (AMD EPYC).", "a search for a fragment's poses with the learned potential PET-MAD (113 atoms): 598 s on 16 vCPUs (AMD EPYC).", "a search for a fragment's poses among spectators with the learned potential PET-MAD, 2 runs (121 atoms): 730 to 1,960 s each on 16 vCPUs (AMD EPYC, Intel Xeon).", "r²SCAN+rVV10 single point on a slab in our DFT code, with a search for lower electronic states, 4 runs (108 to 121 atoms): 346 to 451 s each on 16 vCPUs (AMD EPYC).", "optB88-vdW single point on a slab in our DFT code, with a search for lower electronic states, 4 runs (108 to 121 atoms): 77 to 178 s each on 16 vCPUs (AMD EPYC).", "RPBE single point on a slab in our DFT code, with a search for lower electronic states, 4 runs (108 to 121 atoms): 122 to 157 s each on 16 vCPUs (AMD EPYC).", "rev-vdW-DF2 force constants of an adsorbate by finite differences in our DFT code, 3 runs (121 atoms): 1,102 to 1,334 s each on 16 vCPUs (AMD EPYC).", "rev-vdW-DF2 relaxation with a molecule's height held in our DFT code, with the learned potential PET-MAD choosing the steps, 2 runs (121 atoms): 318 to 499 s each on 16 vCPUs (AMD EPYC).", "a run of our DFT code that needed more memory, 2 runs (108 to 121 atoms): 194 to 223 s each on 16 vCPUs (AMD EPYC).", "rev-vdW-DF2 single point on a slab in our DFT code, with a search for lower electronic states, 2 runs (108 to 121 atoms): 267 to 309 s each on 32 vCPUs (AMD EPYC)."]}